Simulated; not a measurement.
{"formula": "SrZnOS", "space_group": "P6_3mc", "property": "lattice thermal conductivity", "of": {"temperature_K": 600}, "method": {"name": "the phonons' Boltzmann equation with three-phonon, four-phonon and isotope scattering, and wave-like tunnelling between branches, on forces from r²SCAN", "program": "The DFT code, phono3py 4.13 and FourPhonon 1.3, with our own scripts for the force constants", "known_error": "In our tests near 300 K, some in PBEsol, crystals that were too anharmonic for this method or had imaginary modes came out at 0.3 to 4 times the measured value."}, "notes": ["The crystal is taken as perfectly ordered, and any mixing of its elements on one kind of site, as in a solid solution, would usually lower the conductivity, and greatly if their masses differ widely.", "Wavevectors q are in the reciprocal axes of the conventional cell.", "The remaining notes are on the crystal's structure and ground state.", "The gap in r²SCAN is typically 20 to 30% too narrow, by our tests."], "caution": "Some of these results are doubtful; see the notes after them.", "structure": {"cell": {"a": 3.911, "c": 11.575}, "sites": [["Sr", "2b", "1/3", "2/3", 0], ["Zn", "2a", 0, 0, 0.2307], ["O", "2a", 0, 0, 0.0678], ["S", "2b", "1/3", "2/3", 0.3038]], "relaxed_in": "r²SCAN", "starting_structure": "a calculated one, made by putting other elements into a structure from the Materials Project or the Crystallography Open Database and relaxing it with the learned potential PET-OMat"}, "values": {"conductivity_W_per_m_K": null}, "ground_state": {"method": "r²SCAN", "program": "dft", "energy_above_hull_meV_per_atom": 0, "magnetic_order": "none"}, "notes_on_the_results": {"notes": ["The conductivity isn't settled, since in displacements as large as thermal motion's at 600 K the cubic forces are 30.5% of the harmonic ones, and we trust force constants of the lattice at rest only up to 30%. Its phonons' widths are on average 4.5% of their frequencies. The fitted force constants give no imaginary phonon.", "The solution itself came to 2.72 W/(m K), as a mean over directions. That and the figures below may be far off, and count as no values. In our tests, crystals that were too anharmonic mostly came out at 0.4 to 0.9 times their measured conductivities, but CuI at 4 times. The force constants were fitted to the forces in 108 randomly displaced supercells, with Born charges found by perturbation theory with r²SCAN.", "By direction, the solution came to 2.88 W/(m K) in the plane of a and b, and 2.40 along c.", "The heat capacity is 2.09 MJ/(m³ K). In displacements as large as classical thermal motion's, the cubic forces are 30% of the harmonic ones. The strongest bonds set that figure, which says little of a loosely held atom. Over all the modes, most of which carry little heat, the phonons' widths are on average 4.5% of their frequencies. Four-phonon collisions make 18% of the scattering of those that carry the heat.", "Half of the heat is carried by phonons below 59 cm⁻¹, and nine tenths below 158, in a spectrum that reaches 617 and whose widest gap runs from 426 to 528. Half is carried by free paths of over 14 nm, in modes that hold 1.2% of the heat capacity. Half is carried by phonons that are faster than 2.6 km/s, and half by those that live longer than 4.7 ps. These medians follow whichever modes still carry the heat, so more scattering can raise them.", "By frequency, in steps of 50 cm⁻¹ from zero, the shares of the heat are 43, 31, 16, 4, 1 and 1%, with 5% above 300. By branch, counted from the lowest at each wavevector, the first 6 carry 24, 16, 19, 4, 9 and 3%, and the other 18 together 24%.", "These are the 8 modes with the largest shares of the heat on this mesh of 1,445 wavevectors, each with its number of equivalent wavevectors, its frequency, speed and lifetime, and their joint share: branch 1 at q = (1/17, 0, 1/5), ×12, 21 cm⁻¹, 2.7 km/s, 74 ps, 7.2%; branch 3 at q = (1/17, 0, 0), ×6, 31 cm⁻¹, 5.2 km/s, 25 ps, 5.0%; branch 1 at q = (1/17, 0, 0), ×6, 16 cm⁻¹, 2.6 km/s, 64 ps, 3.4%; branch 2 at q = (1/17, 0, 1/5), ×12, 23 cm⁻¹, 2.7 km/s, 27 ps, 2.7%; branch 3 at q = (1/17, 0, 1/5), ×12, 41 cm⁻¹, 5.0 km/s, 7.8 ps, 2.7%; branch 3 at q = (0, 0, 1/5), ×2, 27 cm⁻¹, 4.7 km/s, 42 ps, 2.6%; branch 2 at q = (1/17, 0, 0), ×6, 17 cm⁻¹, 2.9 km/s, 34 ps, 2.2%; branch 1 at q = (1/17, 1/17, 1/5), ×12, 28 cm⁻¹, 2.5 km/s, 22 ps, 1.5%. The modes nearest Γ also stand for the longer waves that the mesh misses, so their shares, and those of the lowest frequencies, depend on the mesh. The four-phonon rates are sampled at random, so the lifetime and share of a mode that is scattered mostly that way can be far off.", "It would be 24% higher without four-phonon scattering, 1% higher with one isotope of each element, and 2% lower by relaxation times, which treat every collision as resisting the flow. Tunnelling between modes gives 5% of it, or 0.14 W/(m K), which is left out of the shares of the heat above. Our own correction for the longest sound waves, which phono3py's mesh samples poorly, gives 11% of the conductivity. In grains of 100 nm, whose walls scatter every phonon, it is 2.07 W/(m K), or 76% as much. That includes 0.14 W/(m K) of tunnelling, which was calculated again with the walls' scattering added to the modes' widths. Of the heat in those grains, tunnelling aside, half is carried below 74 cm⁻¹ and nine tenths below 184, and the lowest three branches carry 49%. With tunnelling, the conductivity within such a grain is 2.32 W/(m K) along a, 2.32 along b and 1.59 along c. Tunnelling isn't calculated again for the mean values without four-phonon scattering and with one isotope of each element, but is held at 0.14 W/(m K).", "By the fitted force constants, the lowest optical mode at Γ is 64 cm⁻¹, moving the atoms mostly perpendicular to c, with 46% of its kinetic energy on Sr, 37% on Zn and 10% on S; and the lowest mode of the waves that double the cell, at A, is 39 cm⁻¹, moving the atoms mostly perpendicular to c, with 44% of its kinetic energy on Sr, 34% on Zn and 14% on S. Under 40 cm⁻¹ the fit can be off by tens of cm⁻¹, and can hide a weak instability. A mode can be low because its atoms are heavy, so these shares needn't show which atom is held most loosely.", "At 600 K its phonons are strongly damped. Heat then also shifts their frequencies, which is left out, and can change the value by a third or more.", "A separate calculation of its harmonic spectrum, by frozen waves, found no imaginary mode at its own wavevectors."]}, "run_times": {"this_property": ["Drawing of randomly displaced supercells: 1 s on 4 vCPUs (AMD EPYC).", "r²SCAN single point, 110 runs: from 5 s (24 atoms, 4 k-points) to 23 s (40 atoms, 8 k-points) on 4 vCPUs, summing to 25 min.", "r²SCAN single point, 2 runs (40 atoms, 10 k-points): 10 to 11 s each on 16 vCPUs (AMD EPYC).", "r²SCAN DFPT permittivity and Born charges with their ground state (8 atoms, 72 k-points, further k-points of its own for the field's response): 35 s on 4 vCPUs (AMD EPYC).", "phono3py and FourPhonon, phonon Boltzmann transport with three-phonon scattering and randomly sampled four-phonon processes, after a fit of force constants to given forces (8 atoms, 1,445 three-phonon q-points): 4.3 min on 16 vCPUs (AMD EPYC).", "Together these used 2.9 vCPU-hours."]}}